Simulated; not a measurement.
{"formula": "SiHTe", "space_group": "C2/m", "property": "relaxed structure and formation energy", "method": {"name": "r²SCAN+rVV10", "program": "dft", "known_error": "On molecular and organic crystals with hydrogen in our tests, none with a Hubbard U, it put 14 formation energies 0.1 eV per atom below their measured enthalpies, and made volumes 5% too small, on average. Its competing phases and elements may have used any of our builds. Put on one zero, their energies agreed within 0.13 meV per atom in nine of ten, but about one magnetic run in fifty ended in another state."}, "notes": ["A learned potential took the relaxation's first steps, and DFT finished it. No distortion of lower symmetry was looked for, except any that an order of spins or orbitals brings, so the crystal may be unstable against one.", "The values with spin–orbit coupling rest on a further run, with no atom moved. All the others leave it out.", "The hull is built from a list of measured and predicted phases of these elements, in the same method. Most of those were relaxed by a learned potential and then loosely by DFT, which in a few left the potential's cell as it was.", "The formation energy leaves out zero-point energy, which matters with so much hydrogen.", "Our list of phases has no other structure of this formula, so none was compared.", "The gap in r²SCAN+rVV10 is typically 20 to 30% too narrow, by our tests."], "structure": {"cell": {"a": 12.004, "b": 3.819, "c": 9.062, "beta": 128.4}, "sites": [["Si", "4i", 0.0448, 0, 0.4179], ["H", "4i", 0.2032, 0, 0.5506], ["Te", "4i", 0.4429, 0, 0.1871]], "relaxed_in": "r²SCAN+rVV10", "before_relaxation": {"source": "a calculated one from the Alexandria database", "space_group": "C2/m", "cell": {"a": 12.506, "b": 3.847, "c": 9.313, "beta": 128.65}, "sites": [["Si", "4i", 0.0432, 0, 0.4198], ["H", "4i", 0.1968, 0, 0.5501], ["Te", "4i", 0.4455, 0, 0.1928]]}}, "values": {"formation_energy_eV_per_atom": -0.001, "energy_above_hull_meV_per_atom": 54, "cohesive_energy_eV_per_atom": 3.22, "band_gap_eV": 2.02, "gap_is_direct": false, "least_direct_gap_eV": 2.12, "density_g_per_cm3": 3.2, "volume_Å3_per_atom": 27.13, "magnetic_order": "none", "formation_energy_with_spin_orbit_eV_per_atom": 0.003, "band_gap_with_spin_orbit_eV": 2.01, "least_direct_gap_with_spin_orbit_eV": 2.08, "dimensions_of_bonding": 1, "is_polar": false, "nearest_neighbours_Å": {"Si–H": 1.49, "Si–Te": 2.52}, "neighbours": {"Si": "1 H at 1.49 Å, 1 Si at 2.31 Å and 2 Te at 2.52 Å [SiHTe₂, with angles of 99 and 113°]", "H": "1 Si at 1.49 Å", "Te": "2 Si at 2.52 Å (99° apart)"}, "lowest_mixture_of_other_formulas": [{"formula": "Si2Te3", "space_group": "P1", "share_of_atoms": 0.556, "formation_energy_eV_per_atom": -0.097, "structure_is_from": "our own calculations"}, {"formula": "H2", "space_group": "I4/mmm", "share_of_atoms": 0.333, "formation_energy_eV_per_atom": -0.004, "structure_is_from": "the Materials Project"}, {"formula": "Si", "share_of_atoms": 0.111}], "energy_above_that_mixture_meV_per_atom": 54}, "notes_on_the_results": {"notes": ["Through its 1 H and 2 Te, Si shares corners with 2 Si (Si–Te–Si 99°).", "The strongest bonds, judged by their lengths, form chains, and the shortest contact between those is H–H at 2.65 Å.", "The formation energy is relative to diamond Si, H₂ molecules and trigonal Te.", "No moments survive from a start with parallel spins.", "The band gap is indirect, from a point near k = (0, 0.18, 0.5) to the zone-boundary point k = (0.5, 0.5, −0.5). The least direct gap lies at the zone-boundary point k = (0, 0, 0.5). Here k is in the reciprocal axes of the conventional cell."]}, "run_times": {"relaxation_and_ground_state": ["The learned potential PET-MAD, first guess at the structure, which DFT may not use (6 atoms): 15 s on 4 vCPUs (AMD EPYC).", "r²SCAN+rVV10 single point, 2 runs (6 atoms): 5 s (40 k-points) and 9 s (48 k-points, spin-polarised) on 4 vCPUs (Intel Xeon).", "r²SCAN+rVV10 relaxation (6 atoms, 48 k-points, 9 steps): 24 s on 4 vCPUs (Intel Xeon).", "r²SCAN+rVV10 relaxation (6 atoms, 240 k-points, 9 steps): 10 s on 16 vCPUs (Intel Xeon).", "r²SCAN+rVV10 single point with band energies, 3 runs (6 atoms, 60 k-points): from 8 s (bands at 15 k-points) to 18 s (bands at 140 k-points) on 4 vCPUs (Intel Xeon), summing to 37 s.", "r²SCAN+rVV10+SOC single point with band energies (6 atoms, 40 k-points, bands at 11 k-points): 6 s on 16 vCPUs (Intel Xeon).", "Together these used 10 vCPU-minutes."]}}